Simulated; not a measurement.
{"material": "amorphous Si₆₈H₂₃N₉ at 2.137 g/cm³", "family": "covalent amorphous films", "design": {"base": "Si", "second": "H", "second_percent": 23, "third": "N", "third_percent": 9, "fourth": null, "fourth_percent": 0, "packing": 93}, "nominal_atomic_percent": {"H": 23.0, "N": 9.0, "Si": 68.0}, "method": "One cell of this glass, which learned potentials quenched from the melt and DFT then relaxed. One cell's values scatter about the glass's. Springs hindered gas molecules from forming while it was hot, and where there is Si they also hinder any O from bonding to C or H. The density is an input. So fast a quench leaves far more dangling bonds than a real film has, and the composition may really crystallise or unmix. VASP then calculated the cells in r²SCAN+rVV10 at one k-point, without spin. A cell counts as relaxed if no force is over 0.15 eV/Å. A learned potential proposes how the ions follow a strain or a field, and directions in which it slides are pinned. That can leave one cell's modulus a fifth too high. The moduli are Voigt's averages, an upper bound. Neighbours are counted within 0.4 Å of the sum of their covalent radii but not across four-membered rings, and their means are over the atoms other than hydrogen. The mean bond length averages each kind of bond's median, and leaves out bonds to hydrogen. The formation energy is from the elements' crystals and molecules, whose runs had their own cutoff and k-meshes, with no correction. The electrons' responses are plain r²SCAN's. The spectrum is of independent electrons on a finer mesh, with the empty bands raised by HSE06's shift. The index is at 633 nm, from ε∞ in a finite field, with that spectrum's dispersion. A defect's absorption can pull a cell's index below √ε∞.", "check_against_measurements": {"summary": "Against measurements on deposited films, at their measured densities, this method's mean error, and its root-mean-square error in a change, were: Young's modulus 15% high and 31% (9 cases, and 4 with no value); index 31% high and 76% (10 cases, and 7 with no value); dielectric constant κ 4% low and 23% (13 cases, and 1 with no value). Over amorphous materials of all sorts, they were 1% high and 2% for 50 bond lengths, and 1% high and 13% for 53 coordination numbers. The index did no better than predicting no change. No formation energy or thermal conductivity was compared.", "properties": {"Young's modulus": {"bar": "missed, with an error in a change of 31%, against a bar of 22% and 143% for predicting no change", "least_change_taken_as_resolved": "37%"}, "dielectric constant κ": {"bar": "missed, with an error in a change of 23%, against a bar of 15% and 40% for predicting no change", "least_change_taken_as_resolved": "27%"}, "mean bond length": {"bar": "missed, with an error in a change of 2.7% among films, against a bar of 2% and 22% for predicting no change", "least_change_taken_as_resolved": "4%"}, "mean coordination number": {"bar": "missed, with an error in a change of 13% (15% among films), against a bar of 10% and 69% for predicting no change", "least_change_taken_as_resolved": "17%"}}, "failed": {"refractive index": "an error in a change of 76%, against a bar of 3.5% and 18% for predicting no change"}}, "atoms_in_the_cell": {"H": 27, "N": 11, "Si": 80}, "density_g_per_cm3": 2.137, "youngs_modulus_gpa": 95.165, "mean_coordination": 3.857, "mean_bond_length_angstrom": 2.24, "formation_energy_ev_per_atom": 0.032, "pressure_gpa": -0.31, "bulk_modulus_gpa": 63.038, "shear_modulus_gpa": 38.115, "failures": [], "structure_from_the_learned_potential": {"cubic_cell_side_angstrom": 12.357, "positions_angstrom": {"H": [[8.72, 5.937, 6.341], [4.141, 12.033, 7.349], [8.082, 12.123, 4.969], [12.049, 4.238, 12.004], [6.182, 0.933, 7.58], [0.753, 0.34, 12.316], [4.354, 10.174, 4.796], [11.124, 6.913, 5.777], [5.113, 8.938, 3.036], [4.28, 2.92, 7.129], [1.569, 1.921, 0.903], [9.929, 10.918, 4.747], [10.014, 6.674, 3.328], [9.363, 10.578, 8.371], [7.281, 0.194, 9.565], [8.387, 11.529, 0.342], [8.575, 0.782, 7.505], [7.496, 9.119, 8.669], [11.809, 2.021, 12.106], [6.636, 7.789, 10.008], [11.425, 4.671, 9.707], [10.693, 7.13, 9.918], [0.442, 6.128, 8.387], [10.331, 0.256, 11.718], [10.247, 8.609, 4.31], [1.247, 5.372, 10.48], [6.947, 11.65, 6.732]], "N": [[2.622, 10.118, 9.698], [1.704, 11.063, 6.949], [5.385, 10.689, 9.435], [8.659, 9.164, 6.33], [7.312, 9.875, 4.016], [5.845, 8.306, 5.836], [11.502, 9.792, 6.364], [2.985, 7.993, 5.131], [3.958, 9.516, 7.325], [1.34, 8.481, 7.605], [6.407, 10.794, 6.677]], "Si": [[11.22, 10.61, 1.637], [2.332, 3.594, 4.665], [0.013, 0.73, 5.28], [10.069, 9.594, 5.392], [11.715, 3.471, 2.69], [3.181, 3.871, 6.776], [0.473, 10.07, 3.437], [5.555, 4.419, 3.094], [3.255, 8.722, 1.526], [7.435, 1.739, 7.646], [1.274, 9.861, 10.866], [12.026, 8.988, 7.81], [4.336, 5.549, 9.604], [0.853, 11.275, 0.378], [2.382, 9.79, 7.982], [4.732, 12.267, 11.758], [5.382, 2.584, 4.582], [6.953, 6.302, 3.559], [1.989, 1.248, 9.128], [6.578, 8.663, 2.948], [7.708, 11.561, 3.641], [0.059, 6.578, 5.107], [9.526, 12.352, 2.21], [3.697, 6.36, 11.711], [2.86, 2.492, 0.436], [5.74, 0.557, 3.456], [10.747, 3.676, 6.314], [1.907, 7.315, 6.404], [3.323, 5.069, 3.056], [8.072, 5.096, 9.172], [1.811, 7.907, 12.139], [0.389, 10.858, 5.724], [7.308, 3.049, 5.729], [12.054, 0.563, 9.273], [11.918, 1.902, 7.282], [10.885, 1.356, 3.606], [8.352, 5.153, 11.47], [7.019, 8.666, 0.591], [3.631, 1.701, 10.726], [3.617, 6.025, 7.402], [4.123, 10.222, 10.605], [2.644, 4.77, 0.838], [10.855, 1.506, 11.093], [12.342, 7.092, 0.999], [0.512, 7.739, 3.176], [9.345, 2.863, 4.643], [8.839, 9.21, 8.089], [7.339, 2.935, 9.612], [8.899, 2.816, 11.422], [9.454, 3.809, 2.536], [0.288, 4.753, 0.905], [1.363, 3.192, 8.091], [0.469, 4.955, 9.293], [2.571, 0.237, 7.047], [4.803, 8.421, 12.161], [10.042, 9.557, 10.809], [4.252, 8.999, 5.675], [6.248, 2.988, 1.342], [5.14, 3.431, 10.209], [5.105, 10.703, 7.766], [2.286, 1.242, 4.855], [7.09, 9.502, 5.708], [3.525, 0.028, 3.269], [7.229, 5.422, 5.712], [6.536, 11.605, 10.433], [4.642, 1.222, 1.371], [8.949, 6.031, 2.504], [0.082, 4.296, 4.769], [6.016, 4.653, 12.048], [8.466, 2.085, 1.268], [11.779, 10.523, 9.61], [10.589, 8.535, 0.445], [10.395, 7.503, 8.512], [8.742, 7.072, 0.473], [8.057, 10.423, 11.721], [2.313, 10.766, 2.144], [2.778, 7.37, 3.464], [6.348, 6.652, 9.088], [9.713, 5.456, 7.541], [5.782, 6.848, 6.833]]}}, "structure_relaxed_by_dft": {"cubic_cell_side_angstrom": 12.357, "positions_angstrom": {"H": [[8.719, 5.981, 6.255], [4.167, 12.064, 7.414], [8.088, 12.157, 4.954], [12.05, 4.225, 12.006], [6.203, 0.916, 7.62], [0.826, 0.343, 12.317], [4.363, 10.212, 4.792], [11.158, 6.951, 5.807], [5.123, 8.905, 3.057], [4.298, 2.952, 7.209], [1.564, 1.956, 0.918], [9.929, 10.931, 4.775], [10.048, 6.615, 3.314], [9.293, 10.558, 8.426], [7.317, 0.197, 9.603], [8.315, 11.582, 0.409], [8.588, 0.742, 7.493], [7.445, 9.004, 8.648], [11.834, 2.015, 12.125], [6.564, 7.785, 10.035], [11.381, 4.55, 9.712], [10.603, 6.922, 9.868], [0.267, 6.033, 8.296], [10.356, 0.205, 11.697], [10.217, 8.613, 4.309], [1.167, 5.463, 10.438], [6.971, 11.649, 6.761]], "N": [[2.631, 10.118, 9.713], [1.711, 11.079, 6.954], [5.408, 10.695, 9.442], [8.665, 9.185, 6.364], [7.327, 9.875, 4.028], [5.848, 8.32, 5.852], [11.516, 9.769, 6.36], [2.989, 8.011, 5.123], [3.959, 9.539, 7.324], [1.337, 8.502, 7.595], [6.409, 10.806, 6.679]], "Si": [[11.235, 10.6, 1.655], [2.351, 3.596, 4.653], [0.028, 0.724, 5.28], [10.063, 9.593, 5.409], [11.712, 3.482, 2.687], [3.193, 3.862, 6.771], [0.509, 10.081, 3.45], [5.589, 4.377, 3.097], [3.211, 8.711, 1.502], [7.465, 1.723, 7.654], [1.257, 9.855, 10.866], [12.009, 8.991, 7.835], [4.304, 5.546, 9.597], [0.873, 11.274, 0.366], [2.383, 9.802, 7.992], [4.752, 12.304, 11.758], [5.327, 2.563, 4.626], [6.967, 6.292, 3.553], [2.005, 1.273, 9.154], [6.592, 8.661, 2.96], [7.726, 11.556, 3.628], [0.064, 6.592, 5.104], [9.548, 12.351, 2.221], [3.645, 6.405, 11.693], [2.861, 2.525, 0.452], [5.784, 0.583, 3.439], [10.738, 3.666, 6.272], [1.911, 7.333, 6.4], [3.352, 5.085, 3.052], [8.082, 5.118, 9.155], [1.758, 7.891, 12.128], [0.395, 10.85, 5.727], [7.293, 3.005, 5.723], [12.085, 0.562, 9.276], [11.937, 1.923, 7.277], [10.905, 1.373, 3.609], [8.438, 5.158, 11.436], [7.024, 8.684, 0.603], [3.659, 1.729, 10.733], [3.599, 6.023, 7.395], [4.137, 10.257, 10.615], [2.64, 4.806, 0.832], [10.888, 1.476, 11.11], [12.276, 7.097, 0.998], [0.505, 7.746, 3.171], [9.325, 2.854, 4.626], [8.818, 9.165, 8.146], [7.365, 2.947, 9.597], [8.958, 2.828, 11.395], [9.448, 3.789, 2.516], [0.271, 4.758, 0.909], [1.383, 3.205, 8.094], [0.405, 4.925, 9.282], [2.563, 0.256, 7.046], [4.79, 8.441, 12.17], [9.968, 9.502, 10.753], [4.254, 9.026, 5.666], [6.277, 3.014, 1.292], [5.167, 3.451, 10.185], [5.123, 10.701, 7.779], [2.318, 1.254, 4.836], [7.108, 9.515, 5.729], [3.569, 0.01, 3.264], [7.205, 5.383, 5.721], [6.563, 11.599, 10.457], [4.642, 1.246, 1.368], [8.958, 6.011, 2.486], [0.093, 4.311, 4.755], [6.079, 4.697, 12.031], [8.481, 2.062, 1.234], [11.752, 10.527, 9.624], [10.559, 8.581, 0.442], [10.363, 7.474, 8.509], [8.741, 7.082, 0.461], [8.094, 10.45, 11.776], [2.332, 10.77, 2.133], [2.782, 7.373, 3.452], [6.329, 6.644, 9.102], [9.681, 5.448, 7.468], [5.778, 6.864, 6.847]]}}, "run_times": ["melt and quenches on learned NEPs in LAMMPS, and an anneal on PET-MAD-S 1.6, 6 runs (118 to 119 atoms): 5,332 to 7,005 s each on 4 vCPUs (AMD EPYC).", "r²SCAN+rVV10 relaxation in VASP, 6 runs (118 to 119 atoms): 425 to 1,588 s each on 16 vCPUs (AMD EPYC).", "r²SCAN response to a field in VASP, 4 runs (118 to 119 atoms): 1,915 to 3,576 s each on 16 vCPUs (AMD EPYC).", "r²SCAN+rVV10 force constants in VASP, 4 runs (118 to 119 atoms): 1,001 to 1,792 s each on 16 vCPUs (AMD EPYC, Intel Xeon).", "r²SCAN+rVV10 elastic constants in VASP, 6 runs (118 to 119 atoms): 922 to 2,172 s each on 16 vCPUs (AMD EPYC, Intel Xeon).", "HSE06 levels in VASP, 4 runs (118 to 119 atoms): 107 to 342 s each on 16 vCPUs (AMD EPYC).", "r²SCAN optical spectrum in VASP, 4 runs (118 to 119 atoms): 1,081 to 1,395 s each on 16 vCPUs (AMD EPYC)."]}